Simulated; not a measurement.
{"formula": "Ca2Nb3O8", "space_group": "C2/m", "property": "relaxed structure and formation energy", "method": {"name": "r²SCAN", "program": "dft", "known_error": "On oxides and halides in our tests, it missed measured formation enthalpies by 0.07 eV per atom and volumes by 1% on average. Its competing phases and elements may have used one too. Put on one zero, their energies agreed within 0.13 meV per atom in nine of ten, but about one magnetic run in fifty ended in another state."}, "notes": ["A learned potential took the relaxation's first steps, and DFT finished it. No distortion of lower symmetry was looked for, except any that an order of spins or orbitals brings, so the crystal may be unstable against one.", "The hull is built from a list of measured and predicted phases of these elements, in the same method. Most of those were relaxed by a learned potential and then loosely by DFT, which in a few left the potential's cell as it was.", "In our tests the cohesive energies of 22 transition metals missed by 0.4 eV per atom on average, and a compound carries its elements' errors in proportion.", "A label such as Nb1 counts that element's sites, in the structure's order.", "The formation energy is relative to fcc Ca, bcc Nb and O₂ molecules.", "Our list of phases has no other structure of this formula, so none was compared.", "Its gap is called direct or indirect in the zone of the magnetic cell, which is twice as large as the crystal's primitive cell and folds its bands.", "r²SCAN can choose the wrong magnetic order, or give one to a crystal that really has none."], "caution": "Some of these results are doubtful; see the notes after them.", "values": {"formation_energy_eV_per_atom": -2.975, "energy_above_hull_meV_per_atom": 103, "cohesive_energy_eV_per_atom": 6.53, "band_gap_eV": 0.08, "gap_is_direct": false, "least_direct_gap_eV": 0.47, "density_g_per_cm3": 4.67, "volume_Å3_per_atom": 13.31, "magnetic_order": "antiferromagnetic", "kind_of_order_is_decided_in_this_method": true, "net_moment_μB_per_formula_unit": 0.0, "dimensions_of_bonding": 3, "is_polar": false, "nearest_neighbours_Å": {"Nb–O": 2.02, "Ca–O": 2.25}, "neighbours": {"Ca": "6 O at 2.25 to 2.46 Å [CaO₆ trigonal prism]", "Nb1": "6 O (2 at 2.04 and 4 at 2.06 Å) [NbO₆ octahedron, angles 83 to 97°]", "Nb2": "6 O (4 at 2.02 and 2 at 2.21 Å) and 1 Nb at 2.64 Å [NbO₆ octahedron, angles 77 to 99°]", "O1": "3 Nb (1 at 2.04 and 2 at 2.21 Å) and 1 Ca at 2.32 Å", "O2": "2 Nb at 2.02 Å (82° apart) and 1 Ca at 2.25 Å", "O3": "2 Nb at 2.02 and 2.06 Å (100° apart) and 2 Ca at 2.34 and 2.46 Å"}, "shortest_distances_of_other_pairs_Å": {"Ca–Nb": 3.43, "Ca–Ca": 3.65}, "lowest_mixture_of_other_formulas": [{"formula": "Ca2Nb2O7", "space_group": "P2_1", "share_of_atoms": 0.423, "formation_energy_eV_per_atom": -3.2, "structure_is_from": "the Materials Project"}, {"formula": "CaNb2O4", "space_group": "Pbcm", "share_of_atoms": 0.404, "formation_energy_eV_per_atom": -2.928, "structure_is_from": "the Materials Project"}, {"formula": "CaNb2O6", "space_group": "Pbcn", "share_of_atoms": 0.173, "formation_energy_eV_per_atom": -3.127, "structure_is_from": "the Materials Project"}], "energy_above_that_mixture_meV_per_atom": 103}, "structure": {"cell": {"a": 11.697, "b": 6.112, "c": 5.213, "beta": 111.8}, "sites": [["Ca", "4i", 0.268, 0, 0.8267], ["Nb", "2a", 0, 0, 0], ["Nb", "4h", 0, 0.2837, 0.5], ["O", "4i", 0.0976, 0, 0.4156], ["O", "4i", 0.3826, 0, 0.5625], ["O", "8j", 0.1077, 0.2241, 0.8982]], "relaxed_in": "r²SCAN", "before_relaxation": {"source": "a calculated one from the Open Quantum Materials Database", "space_group": "C2/m", "cell": {"a": 11.612, "b": 6.156, "c": 5.191, "beta": 111.56}, "sites": [["Ca", "4i", 0.2674, 0, 0.8316], ["Nb", "2a", 0, 0, 0], ["Nb", "4h", 0, 0.2844, 0.5], ["O", "4i", 0.0998, 0, 0.4128], ["O", "4i", 0.3812, 0, 0.5663], ["O", "8j", 0.1102, 0.2238, 0.9024]]}}, "notes_on_the_results": {"notes": ["The relaxed crystal is itself among the listed phases, one built by analogy with a form of Ca₂V₃O₈.", "Without a U, the gap in r²SCAN of a compound with moments on an open d shell can be several times too narrow."]}, "run_times": {"relaxation_and_ground_state": ["The learned potential PET-MAD, first guess at the structure, which DFT may not use (13 atoms): 21 s on 4 vCPUs (AMD EPYC).", "r²SCAN single point, 6 runs (spin-polarised): from 6 s (13 atoms, 128 k-points, light settings) to 20 s (13 atoms, 512 k-points) on 16 vCPUs (AMD EPYC), summing to 68 s.", "r²SCAN single point, 6 runs: from 5 s (13 atoms, 120 k-points, light settings) to 62 s (26 atoms, 120 k-points, spin-polarised) on 4 vCPUs, summing to 2.2 min.", "r²SCAN single point, 2 runs (spin-polarised, light settings): 3 s (13 atoms, 120 k-points) and 3 s (26 atoms, 64 k-points) on one H100 GPU.", "r²SCAN relaxation, 2 runs (spin-polarised): 17 s (13 atoms, 216 k-points, 8 steps) and 60 s (26 atoms, 120 k-points, 6 steps) on 16 vCPUs.", "r²SCAN single point with band energies, 2 runs (26 atoms, 120 k-points, spin-polarised): 29 s (bands at 61 k-points) and 45 s (bands at 231 k-points) on 16 vCPUs (AMD EPYC).", "r²SCAN single point with band energies (26 atoms, 120 k-points, bands at 15 k-points, spin-polarised): 1.9 min on 4 vCPUs (Intel Xeon 6975P-C).", "Together these used 76 vCPU-minutes and 6 s of an H100."]}}